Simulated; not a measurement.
{"formula": "ScIn3S6", "space_group": "P2_1/m", "property": "band gap under pressure", "method": {"name": "r²SCAN, from cells of slightly less and more volume with the shape and atoms relaxed, at 0 K", "program": "dft", "known_error": "In our tests of r²SCAN on nine mostly stiff crystals without moments, the gap's dE/d ln V was on average 1.0 eV from the measured one and its dE/dP 7 meV per GPa, though a soft crystal's error per GPa can be many times that."}, "notes": ["The remaining notes are on the crystal's structure and ground state.", "The gap in r²SCAN is typically 20 to 30% too narrow, by our tests."], "caution": "Some of these results are doubtful; see the notes after them.", "structure": {"cell": {"a": 10.662, "b": 3.8, "c": 11.128, "beta": 111.35}, "sites": [["Sc", "2e", 0.1909, 0.25, 0.0446], ["In", "2e", 0.3345, 0.25, 0.4309], ["In", "2e", 0.5907, 0.25, 0.166], ["In", "2e", 0.9843, 0.25, 0.7031], ["S", "2e", 0.1067, 0.25, 0.4537], ["S", "2e", 0.2392, 0.25, 0.8047], ["S", "2e", 0.5646, 0.25, 0.3973], ["S", "2e", 0.5963, 0.25, 0.929], ["S", "2e", 0.7678, 0.25, 0.7552], ["S", "2e", 0.9608, 0.25, 0.093]], "relaxed_in": "r²SCAN", "starting_structure": "a calculated one from the Alexandria database"}, "values": {"gap_slope_with_pressure_meV_per_GPa": null, "gap_slope_with_log_volume_eV": null, "least_direct_gap_slope_with_log_volume_eV": null, "hydrostatic_bulk_modulus_GPa": 68.5}, "ground_state": {"method": "r²SCAN", "program": "dft", "energy_above_hull_meV_per_atom": 85, "band_gap_eV": 1.62, "magnetic_order": "none"}, "notes_on_the_results": {"notes": ["With 2% less and more volume (steps of 0.02 in ln V), and the shape and atoms relaxed, the pressure changes by +1.47 and −1.27 GPa, which is a bulk modulus of 68.5 GPa. Each 1% of volume changes a by 0.19%, b by 0.32% and c by 0.51%, and the angles too.", "The r²SCAN gap changes by +2 meV when squeezed and by −44 meV when stretched. Those make no single slope. The squeezed side alone gives a dE/d ln V of −0.08 eV and the stretched side −2.21, and neither counts as a result.", "The least direct gap changes by +7 meV when squeezed and by −22 meV when stretched. Those make no single slope. The squeezed side alone gives a dE/d ln V of −0.35 eV and the stretched side −1.10, and neither counts as a result."]}, "run_times": {"this_property": ["r²SCAN relaxation in a fixed cell, 7 runs (20 atoms, 90 k-points): from 18 s (3 steps) to 32 s (5 steps) on 16 vCPUs (AMD EPYC), summing to 3.0 min.", "r²SCAN single point with band energies, 3 runs (20 atoms, 24 k-points): from 11 s (bands at 36 k-points) to 12 s (bands at 35 k-points) on 16 vCPUs (AMD EPYC), summing to 35 s.", "Together these used 57 vCPU-minutes."]}}